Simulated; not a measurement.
{"material": "CaPdPb", "space_group": "P-62m (189)", "method": "Plane-wave PAW DFT in our DFT code, on a perfect, fully ordered crystal, which may really be disordered, or stable only at another pressure or temperature. The main method, r²SCAN, relaxed it at 0 K within its space group, and searched its primitive cell for a lower electronic or magnetic state. Its Fermi surface is in r²SCAN, PBEsol, LAK (the meta-GGA of Lebeda, Aschebrock and Kümmel), HSE06 and r²SCAN with spin–orbit coupling, all from that structure and any moments, with no further search. Spin–orbit coupling is left out unless it's named. The interpolated bands were cut into sheets at a row of energies, for a thermal mean at 295 K, and Chambers's formula was summed over the electrons' semiclassical orbits on them, without magnetic breakdown. Except in any section on phonons, the scattering isn't calculated. Every state is assumed to have either the same mean free path λ or the same relaxation time, whose size then cancels from the weak-field Hall coefficient.", "definitions": "The Hall tensor R is that of E = (R B) × J, and is negative for electrons. Its mean is a third of its trace. The Hall density is 1/|eR|, from that mean, and counts the carriers only for a single round pocket. ρλ is the resistivity times an equal path, and its mean is that of the mean conductivity. The Hall mobility is the size of the mean R over the mean resistivity, so in an anisotropic metal it mixes directions. It's left out where the anisotropy is extreme, or puts it above the mobility for every choice of axes. The ballistic conductance is per area of the named plane. x lies along a, y in the plane of a and b, and z at right angles to both.", "tests": "Our tests, as shares of a Hall tensor's largest component (or of 0.5e-10 m³/C, if that is more), for assumed scattering: in the main method, finer meshes and sheets moved about 4,000 metals' tensors at 0 K by a median 0.3%, about one in 100 by over 10%, and the worst by 56%. Our own sum over the triangles stands in for the orbits where the usual sheets failed, where ρλ differs over tenfold between directions, or where the tensors at 0 and 295 K lie very far apart. In PBEsol, VASP with BoltzTraP2 repeated 131 cells of up to 8 atoms within a median 2.5% for equal paths and 5% for equal times, though a tenth were over about 20% off, and the worst 73%. The finer settings moved the mean transverse magnetoresistance at 100 T nm by a median 0.3% of itself and up to 20%, where it's over 0.001%. HSE06's k-mesh is twice as coarse as the others', and neither it nor the phonons' meshes were tested.", "lab_check": "Our Hall coefficients missed their lab check, which was fixed beforehand for equal paths. In 15 nonmagnetic compounds at room temperature, two of them silicides and none an aluminide, the main method's differed from the measured ones by a median 59%, with one sign wrong, and 5 of 14 elements' signs were wrong too. For equal times the compounds' differed by 57%, with no sign wrong. With the phonons' own scattering they differed by 39%, with no sign wrong, in the 14 that gave a value. Most of the measurements are of films or were read off figures, and three doubtful ones were left out. Other studies of three of our worst misses, which we looked for only afterwards, differ from those used by up to tenfold and lie nearer to ours, so these figures may overstate our errors up to twofold.", "series": ["Crystals in P-62m with 3 Pb, 1+2 Pd and 3 X in the primitive cell: Hall coefficients"], "doubts": ["Some of these results are doubtful; see the notes after them."], "with_the_phonons'_scattering": "Its phonons weren't calculated, so its stability is unchecked too.", "Hall_coefficient_at_295_K_for_assumed_scattering_1e-10_m3_C": {"r²SCAN": {"equal_mean_free_paths": {"field along a": 2.58, "field along c": 8.63, "mean": 4.6}, "equal_relaxation_times": {"field along a": 4.09, "field along c": 11.8, "mean": 6.68}}, "PBEsol": {"equal_mean_free_paths": {"field along a": 2.3, "field along c": 6.51, "mean": 3.7}, "equal_relaxation_times": {"field along a": 3.98, "field along c": 9.4, "mean": 5.79}}, "LAK": {"equal_mean_free_paths": {"field along a": 2.93, "field along c": 8.63, "mean": 4.83}, "equal_relaxation_times": {"field along a": 4.03, "field along c": 11.8, "mean": 6.62}}, "HSE06": {"equal_mean_free_paths": {"field along a": 2.54, "field along c": 7.84, "mean": 4.31}, "equal_relaxation_times": {"field along a": 3.69, "field along c": 11.7, "mean": 6.34}}, "r²SCAN with spin–orbit coupling": {"equal_mean_free_paths": {"field along a": 2.35, "field along c": 8.27, "mean": 4.32}, "equal_relaxation_times": {"field along a": 5.6, "field along c": 11.4, "mean": 7.52}}}, "its_mean_for_equal_paths": {"sign": "All 5 methods with a value have it positive, though they share that assumption.", "range_across_methods_1e-10_m3_C": 1.13, "as_percent_of_their_mean_size": 26.0}, "from_that_mean": {"r²SCAN": {"sign": "as of holes", "Hall_density_1e22_per_cm3": 1.36, "Hall_density_per_atom": 0.316, "Hall_mobility_for_each_nm_of_path_cm2_V_s": 2.23}, "PBEsol": {"sign": "as of holes", "Hall_density_1e22_per_cm3": 1.69, "Hall_density_per_atom": 0.393, "Hall_mobility_for_each_nm_of_path_cm2_V_s": 1.84}, "LAK": {"sign": "as of holes", "Hall_density_1e22_per_cm3": 1.29, "Hall_density_per_atom": 0.301, "Hall_mobility_for_each_nm_of_path_cm2_V_s": 2.33}, "HSE06": {"sign": "as of holes", "Hall_density_1e22_per_cm3": 1.45, "Hall_density_per_atom": 0.337, "Hall_mobility_for_each_nm_of_path_cm2_V_s": 2.1}, "r²SCAN with spin–orbit coupling": {"sign": "as of holes", "Hall_density_1e22_per_cm3": 1.44, "Hall_density_per_atom": 0.336, "Hall_mobility_for_each_nm_of_path_cm2_V_s": 1.66}}, "by_band_in_r²SCAN_for_equal_paths": {"about": "The bands near the Fermi level, upwards in energy, but for those with next to no part. Two that a screw axis sticks together on a face of the zone count as one.", "bands": [{"percent_of_the_conductivity": 9.4, "part_of_the_mean_Hall_coefficient_1e-10_m3_C": 1.58}, {"percent_of_the_conductivity": 42.3, "part_of_the_mean_Hall_coefficient_1e-10_m3_C": 2.21}, {"percent_of_the_conductivity": 48.2, "part_of_the_mean_Hall_coefficient_1e-10_m3_C": 0.861}, {"percent_of_the_conductivity": 0.1, "part_of_the_mean_Hall_coefficient_1e-10_m3_C": -0.059}]}, "magnetoresistance": {"about": "The rise of the resistivity in a field, in % and to no finer than 0.001, for equal paths. It depends only on the field times the path. A mean is over fields and currents along x, y and z. These values have no lab check.", "transverse_mean": {"r²SCAN": {"100 T nm": 1.9, "1000 T nm": 32.0}, "PBEsol": {"100 T nm": 2.2, "1000 T nm": 39.0}, "LAK": {"100 T nm": 1.6, "1000 T nm": 30.0}, "HSE06": {"100 T nm": 1.7, "1000 T nm": 32.0}, "r²SCAN with spin–orbit coupling": {"100 T nm": 1.1, "1000 T nm": 30.0}}, "longitudinal_mean": {"r²SCAN": {"100 T nm": 0.89, "1000 T nm": 11.0}, "PBEsol": {"100 T nm": 0.97, "1000 T nm": 12.0}, "LAK": {"100 T nm": 0.72, "1000 T nm": 10.0}, "HSE06": {"100 T nm": 0.78, "1000 T nm": 11.0}, "r²SCAN with spin–orbit coupling": {"100 T nm": 0.33, "1000 T nm": 7.1}}, "in_r²SCAN_at_100_T_nm": {"field along x": {"current along x": 1.1, "current along y": 2.2, "current along z": 2.1}, "field along y": {"current along x": 2.2, "current along y": 1.1, "current along z": 2.1}, "field along z": {"current along x": 1.5, "current along y": 1.5, "current along z": 0.5}}}, "Fermi_surface": {"r²SCAN": {"rho_lambda_1e-16_ohm_m2": {"along a": 22.3, "along c": 17.9, "mean": 20.6}, "mean_speed_1e5_m_s": 5.83, "ballistic_conductance_1e15_S_m2": {"(0001)": 0.36, "(10-10)": 0.322, "(11-20)": 0.325, "(10-11)": 0.383}}, "PBEsol": {"rho_lambda_1e-16_ohm_m2": {"along a": 21.3, "along c": 18.1, "mean": 20.2}, "mean_speed_1e5_m_s": 5.43, "ballistic_conductance_1e15_S_m2": {"(0001)": 0.36, "(10-10)": 0.335, "(11-20)": 0.339, "(10-11)": 0.387}}, "LAK": {"rho_lambda_1e-16_ohm_m2": {"along a": 23.1, "along c": 17.2, "mean": 20.7}, "mean_speed_1e5_m_s": 6.01, "ballistic_conductance_1e15_S_m2": {"(0001)": 0.372, "(10-10)": 0.313, "(11-20)": 0.318, "(10-11)": 0.389}}, "HSE06": {"rho_lambda_1e-16_ohm_m2": {"along a": 23.0, "along c": 16.9, "mean": 20.5}, "mean_speed_1e5_m_s": 6.94, "ballistic_conductance_1e15_S_m2": {"(0001)": 0.379, "(10-10)": 0.314, "(11-20)": 0.318, "(10-11)": 0.393}}, "r²SCAN with spin–orbit coupling": {"rho_lambda_1e-16_ohm_m2": {"along a": 26.7, "along c": 24.6, "mean": 26.0}, "mean_speed_1e5_m_s": 5.26, "ballistic_conductance_1e15_S_m2": {"(0001)": 0.259, "(10-10)": 0.27, "(11-20)": 0.27, "(10-11)": 0.295}}}, "at_0_K": {"Hall_coefficient_1e-10_m3_C": {"r²SCAN": {"equal_mean_free_paths": {"field along a": 2.44, "field along c": 7.41, "mean": 4.1}, "equal_relaxation_times": {"field along a": 4.32, "field along c": 11.8, "mean": 6.8}}}, "largest_change_of_a_component_with_finer_meshes_and_sheets_in_r²SCAN": {"equal_mean_free_paths": {"1e-10_m3_C": 0.13, "percent_of_the_largest_component": 1.7}, "equal_relaxation_times": {"1e-10_m3_C": 0.052, "percent_of_the_largest_component": 0.4}}}, "copper_calculated_likewise": {"Hall_coefficient_at_295_K_1e-10_m3_C": {"with_the_phonons'_scattering": {"r²SCAN": -0.399, "PBEsol": -0.389, "RPBE": -0.477}, "equal_mean_free_paths": {"r²SCAN": -0.357, "PBEsol": -0.358, "LAK": -0.35, "HSE06": -0.375}, "equal_relaxation_times": {"r²SCAN": -0.452, "PBEsol": -0.453, "LAK": -0.444, "HSE06": -0.472}}, "transverse_magnetoresistance_at_100_T_nm_percent": {"r²SCAN": 0.027, "PBEsol": 0.027, "LAK": 0.027, "HSE06": 0.028}}, "structure_in_r²SCAN": {"conventional_cell": {"lengths_A": [7.8908, 7.8908, 3.8842], "angles_deg": [90.0, 90.0, 120.0]}, "primitive_vectors_A": [[7.8908, 0.0, 0.0], [-3.9454, 6.8336, 0.0], [0.0, 0.0, 3.8842]], "fractional_sites": [["Ca", 0.3987, 0.0, 0.0], ["Ca", 0.0, 0.3987, 0.0], ["Ca", 0.6013, 0.6013, 0.0], ["Pd", 0.0, 0.0, 0.0], ["Pd", 0.3333, 0.6667, 0.5], ["Pd", 0.6667, 0.3333, 0.5], ["Pb", 0.7299, 0.0, 0.5], ["Pb", 0.0, 0.7299, 0.5], ["Pb", 0.2701, 0.2701, 0.5]]}, "notes_on_the_results": {"doubts": ["In HSE06 the program warned of a possible lower state, with a gap or unpaired spins, though true metals can get that warning too. None was searched for."]}, "run_times": ["r²SCAN relaxation of the crystal, with a search for lower electronic states, in our DFT code (9 atoms): 182 s on 32 vCPUs (AMD EPYC 9755).", "r²SCAN Fermi sheets at 295 K, with their orbits in a magnetic field, in our DFT code (9 atoms): 465 s on 16 vCPUs (AMD EPYC).", "r²SCAN Fermi sheets at 0 K, with their orbits in a magnetic field, in our DFT code, 2 runs (9 atoms): 54 to 66 s each on 16 vCPUs (AMD EPYC, Intel Xeon).", "PBEsol Fermi sheets at 295 K, with their orbits in a magnetic field, in our DFT code (9 atoms): 185 s on 16 vCPUs (Intel Xeon).", "LAK Fermi sheets at 295 K, with their orbits in a magnetic field, in our DFT code (9 atoms): 280 s on 16 vCPUs (Intel Xeon).", "HSE06 Fermi sheets at 295 K, with their orbits in a magnetic field, in our DFT code (9 atoms): 319 s on 16 vCPUs (Intel Xeon).", "r²SCAN with spin–orbit coupling Fermi sheets at 295 K, with their orbits in a magnetic field, in our DFT code (9 atoms): 144 s on 16 vCPUs (AMD EPYC)."]}